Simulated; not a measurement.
{"material": "TiSi₂ on ZnSe(110)", "family": "semiconductors under one contact", "design": {"semiconductor": "ZnSe", "face": "(110)", "contact": "TiSi2"}, "name": "TiSi₂ on ZnSe(110)", "semiconductor": "ZnSe", "semiconductor_face": "(110)", "contact": "TiSi2", "contact_structure": "C54", "contact_space_group": "Fddd", "spin": "none, so any magnetic order is left out", "terminating_element": null, "segregated_element": null, "method": "Periodic cells of alternating semiconductor and contact, each with two interfaces and its own orientation of the contact, which takes the strain. The learned potential PET-MAD chose each cell's endings and arrangement. Our DFT code then relaxed all but the semiconductor's middle in r²SCAN (PAW, 480 eV). A barrier joins r²SCAN's Fermi level to the bulk's HSE06 band edges through the electrostatic potential in that middle, with spin–orbit coupling in the valence edge. It and the interface energy are means of the cell's two interfaces. The interface energy is against the bulk semiconductor and the strained contact, whose strain energy is the learned potential's, at the chemical potentials given, which are in the middle of any range that is left free, and against the pure element for any added atoms. That with no reservoir has each cell at the potentials that favour it least, of those that the two crystals allow. A relaxation has settled once its forces are under 0.12 eV/Å and the next step promises under 0.03 eV, or once they are under 0.35 eV/Å and two steps have gained under 0.03 eV.", "check_against_measurements": {"summary": "The calculated electron barriers were compared with 84 published values, for cleanly laid metals and a few silicides on 16 semiconductors, and their difference between two semiconductors under one contact was 0.42 eV off (root mean square), or 0.38 eV without two partly finished cases. Diamond, SiC, GaN and ZnO were then set aside, as their barriers had been 0.6 to 1.2 eV off in separate checks of changing the contact, and on the other eleven it was 0.30 eV off, against 0.58 eV for predicting none, with barriers that were 0.16 eV too low on average, and nearly 0.4 eV on ZnS, ZnTe and CdTe. The difference between two contacts on one III–V crystal was worse than predicting none, and so was that between two nitrides or other such compounds on Si or Ge. On Ge, counting a later comparison, six of the seven contacts that were calculated under 0.35 eV measure 0.49 to 0.60. The ordered alloys, InAs, GaSb, AlSb, AlP, BP, BAs, BeTe, CdSe, the polar faces of CdS, compound contacts on any of these but Si and Ge, hole barriers, interface energies and the effect of changing the face are unchecked.", "properties": {"electron barrier": {"bar": "missed, with an error in a change of 0.42 eV, against a bar of 0.40 and 1.50 for predicting no change, once two partly finished cases are counted", "least_change_taken_as_resolved": "0.45 eV"}}, "failed": {"a barrier's change between two contacts on one III–V crystal": "an error in a change of 0.22 eV, against a bar of 0.40 and 0.17 for predicting no change", "a barrier's change between two nitrides or other such compounds on Si or Ge": "an error in a change of 0.36 eV, against a bar of 0.40 and 0.26 for predicting no change"}}, "notes": ["every interface is clean and at 0 K; the search lets the outer 3 to 4 Å of each crystal mix, which for a reactive metal can take up most or all of the contact, as that may be only 11 Å thick", "the search is short and can miss the lowest arrangement, and the barriers have no image lowering or band bending", "the k-mesh is shifted to leave out the zone's centre, so states at a band's very edge aren't sampled; a negative barrier means that the Fermi level lies in the band, and its size is rough", "VASP supplied the band edges' small steps from the k-mesh to the true extrema, and the spin–orbit shift"], "caution": "Some of these results are doubtful; see the notes after them.", "electron_barrier_eV": 0.9, "hole_barrier_eV": 1.39, "hse06_band_gap_eV": 2.29, "interface_energy_J_per_m2": 1.01, "interface_energy_with_no_reservoir_J_per_m2": 1.88, "values_are": "means over the cells", "cells_without_a_result": 0, "barrier_standard_error_eV": 0.11, "barrier_standard_error_is": "from the difference between a cell's two interfaces", "chemical_potentials_against_the_elements_eV": {"Zn": -0.85, "Se": -0.85, "Ti": -0.79, "Si": -0.4}, "cells": [{"contact_face": "(111)", "contact_strains_percent": [5.5, -4.5], "area_angstrom2": 45.4, "formula": "Se28Si26Ti16Zn24", "electron_barrier_eV": 0.94, "hole_barrier_eV": 1.35, "interface_energy_J_per_m2": 0.7, "k_mesh": [6, 4, 1], "largest_force_eV_per_angstrom": 0.109, "relaxation_settled": true, "thickest_mixed_layer_angstrom": 0.0, "contact_atoms": 42, "contact_atoms_over_3.6_angstrom_from_the_semiconductors": 25, "structure_from_the_learned_potential": {"lattice_angstrom": [[0.0, 5.667, 0.0], [-8.015, 0.0, 0.0], [-1.16, -2.767, 39.724]], "species": ["Si", "Si", "Si", "Si", "Si", "Si", "Ti", "Ti", "Si", "Ti", "Ti", "Se", "Se", "Se", "Se", "Zn", "Zn", "Zn", "Se", "Se", "Zn", "Zn", "Zn", "Se", "Se", "Se", "Se", "Zn", "Zn", "Se", "Se", "Zn", "Zn", "Se", "Se", "Zn", "Zn", "Se", "Se", "Zn", "Zn", "Se", "Se", "Zn", "Zn", "Se", "Se", "Zn", "Zn", "Se", "Se", "Zn", "Zn", "Se", "Se", "Zn", "Zn", "Zn", "Zn", "Se", "Se", "Se", "Se", "Si", "Ti", "Ti", "Ti", "Ti", "Si", "Si", "Si", "Si", "Si", "Si", "Si", "Si", "Ti", "Ti", "Ti", "Ti", "Si", "Si", "Si", "Si", "Si", "Si", "Si", "Si", "Ti", "Ti", "Ti", "Ti", "Si", "Si"], "cartesian_positions_angstrom": [[-2.875, 3.707, -17.258], [-6.832, 0.889, -17.244], [-0.548, 4.809, -17.026], [-4.507, 1.882, -16.883], [-1.176, 1.789, -16.161], [-5.286, 4.7, -16.034], [-6.964, 2.889, -15.726], [-2.901, 5.682, -15.71], [-1.332, 3.776, -14.882], [-3.701, 2.862, -14.723], [-7.81, 5.741, -14.721], [-5.874, 1.507, -13.851], [-2.066, 1.078, -13.529], [-4.047, 4.252, -12.191], [-7.987, 4.382, -12.162], [-2.005, 3.0, -11.852], [-6.047, 2.927, -11.838], [-3.991, 5.665, -10.104], [-1.999, 1.441, -9.981], [-6.011, 1.394, -9.978], [-0.009, 5.674, -10.051], [-6.0, 2.845, -7.995], [-2.01, 2.855, -7.98], [-4.006, 4.276, -8.059], [0.001, 4.258, -8.041], [-6.011, 1.417, -6.011], [-2.004, 1.417, -6.011], [-4.007, 0.0, -6.011], [0.0, 0.0, -6.011], [-4.007, 4.25, -4.007], [0.0, 4.25, -4.007], [-2.004, 2.834, -4.007], [-6.011, 2.834, -4.007], [-2.004, 1.417, -2.004], [-6.011, 1.417, -2.004], [0.0, 0.0, -2.004], [-4.007, 0.0, -2.004], [0.0, 4.25, 0.0], [-4.007, 4.25, 0.0], [-6.011, 2.834, 0.0], [-2.004, 2.834, 0.0], [-6.011, 1.417, 2.004], [-2.004, 1.417, 2.004], [-4.007, 0.0, 2.004], [0.0, 0.0, 2.004], [-4.007, 4.25, 4.007], [0.0, 4.25, 4.007], [-2.004, 2.834, 4.007], [-6.011, 2.834, 4.007], [-2.004, 1.417, 6.011], [-6.011, 1.417, 6.011], [0.0, 0.0, 6.011], [-4.007, 0.0, 6.011], [-4.004, 4.173, 7.917], [-0.008, 4.262, 8.031], [-6.047, 2.817, 8.039], [-1.975, 2.79, 8.064], [-3.952, 5.773, 9.686], [-0.062, 5.71, 9.994], [-5.994, 1.394, 10.161], [-2.043, 1.486, 10.166], [-4.21, 4.312, 11.6], [-0.408, 4.02, 11.892], [-5.023, 1.712, 12.7], [-2.576, 2.615, 12.751], [-6.475, 5.321, 12.876], [-3.413, 5.482, 13.74], [-7.326, 2.61, 13.752], [-0.988, 0.783, 14.07], [-5.051, 3.598, 14.245], [-1.762, 3.609, 14.92], [-5.701, 0.696, 15.058], [-7.432, 4.601, 15.303], [-3.385, 1.778, 15.304], [-0.157, 1.796, 16.187], [-4.144, 4.61, 16.275], [-1.776, 5.546, 16.544], [-5.801, 2.699, 16.613], [-6.496, 5.576, 17.483], [-2.487, 2.753, 17.46], [-0.111, 3.66, 17.824], [-4.123, 0.851, 17.835], [-0.86, 0.849, 18.708], [-4.865, 3.678, 18.749], [-6.556, 1.873, 19.063], [-2.546, 4.711, 19.022], [-7.306, 4.723, 19.944], [-3.293, 1.866, 19.931], [-0.924, 2.813, 20.294], [-4.93, 5.636, 20.31], [-5.638, 2.84, 21.228], [-1.611, 5.68, 21.165], [-7.259, 0.925, 21.573], [-3.276, 3.785, 21.494]]}, "structure_relaxed_in_r2scan": {"lattice_angstrom": [[0.0, 5.667, 0.0], [-8.015, 0.0, 0.0], [-1.107, -2.789, 39.807]], "species": ["Si", "Si", "Si", "Si", "Si", "Si", "Ti", "Ti", "Si", "Ti", "Ti", "Se", "Se", "Se", "Se", "Zn", "Zn", "Zn", "Se", "Se", "Zn", "Zn", "Zn", "Se", "Se", "Se", "Se", "Zn", "Zn", "Se", "Se", "Zn", "Zn", "Se", "Se", "Zn", "Zn", "Se", "Se", "Zn", "Zn", "Se", "Se", "Zn", "Zn", "Se", "Se", "Zn", "Zn", "Se", "Se", "Zn", "Zn", "Se", "Se", "Zn", "Zn", "Zn", "Zn", "Se", "Se", "Se", "Se", "Si", "Ti", "Ti", "Ti", "Ti", "Si", "Si", "Si", "Si", "Si", "Si", "Si", "Si", "Ti", "Ti", "Ti", "Ti", "Si", "Si", "Si", "Si", "Si", "Si", "Si", "Si", "Ti", "Ti", "Ti", "Ti", "Si", "Si"], "cartesian_positions_angstrom": [[-2.87, 3.745, -17.299], [-6.873, 0.92, -17.296], [-0.518, 4.783, -17.045], [-4.497, 1.898, -16.927], [-1.225, 1.835, -16.252], [-5.266, 4.656, -16.145], [-7.008, 2.884, -15.787], [-2.904, 5.688, -15.686], [-1.333, 3.761, -14.883], [-3.718, 2.874, -14.778], [-7.821, 5.744, -14.794], [-5.916, 1.55, -13.881], [-2.075, 1.126, -13.584], [-4.039, 4.236, -12.162], [-7.978, 4.373, -12.113], [-1.983, 3.02, -11.796], [-6.046, 2.907, -11.828], [-3.987, 5.66, -10.116], [-1.99, 1.422, -9.962], [-6.001, 1.386, -9.953], [0.005, 5.67, -10.033], [-5.992, 2.85, -7.991], [-2.011, 2.854, -7.978], [-4.0, 4.275, -8.049], [0.004, 4.247, -8.02], [-6.011, 1.417, -6.011], [-2.004, 1.417, -6.011], [-4.007, 0.0, -6.011], [0.0, 0.0, -6.011], [-4.007, 4.25, -4.007], [0.0, 4.25, -4.007], [-2.004, 2.834, -4.007], [-6.011, 2.834, -4.007], [-2.004, 1.417, -2.004], [-6.011, 1.417, -2.004], [0.0, 0.0, -2.004], [-4.007, 0.0, -2.004], [0.0, 4.25, 0.0], [-4.007, 4.25, 0.0], [-6.011, 2.834, 0.0], [-2.004, 2.834, 0.0], [-6.011, 1.417, 2.004], [-2.004, 1.417, 2.004], [-4.007, 0.0, 2.004], [0.0, 0.0, 2.004], [-4.007, 4.25, 4.007], [0.0, 4.25, 4.007], [-2.004, 2.834, 4.007], [-6.011, 2.834, 4.007], [-2.004, 1.417, 6.011], [-6.011, 1.417, 6.011], [0.0, 0.0, 6.011], [-4.007, 0.0, 6.011], [-4.037, 4.182, 7.928], [-0.043, 4.251, 8.012], [-6.079, 2.814, 8.047], [-2.009, 2.795, 8.069], [-4.02, 5.819, 9.694], [-0.125, 5.707, 9.968], [-6.083, 1.395, 10.106], [-2.079, 1.505, 10.158], [-4.263, 4.311, 11.625], [-0.41, 4.103, 11.949], [-4.968, 1.735, 12.779], [-2.556, 2.651, 12.786], [-6.441, 5.348, 12.89], [-3.375, 5.488, 13.698], [-7.272, 2.638, 13.798], [-0.988, 0.854, 14.107], [-4.996, 3.604, 14.279], [-1.76, 3.604, 14.949], [-5.713, 0.727, 15.061], [-7.378, 4.581, 15.335], [-3.362, 1.754, 15.312], [-0.094, 1.774, 16.241], [-4.105, 4.612, 16.311], [-1.729, 5.554, 16.54], [-5.769, 2.717, 16.611], [-6.464, 5.565, 17.512], [-2.458, 2.732, 17.485], [-0.096, 3.68, 17.831], [-4.121, 0.876, 17.851], [-0.849, 0.855, 18.728], [-4.854, 3.695, 18.763], [-6.509, 1.858, 19.088], [-2.492, 4.681, 19.058], [-7.262, 4.691, 19.988], [-3.235, 1.83, 19.968], [-0.895, 2.812, 20.318], [-4.9, 5.642, 20.34], [-5.624, 2.821, 21.271], [-1.584, 5.654, 21.212], [-7.264, 0.937, 21.563], [-3.255, 3.765, 21.511]]}}, {"contact_face": "(111)", "contact_strains_percent": [4.3, -3.4], "area_angstrom2": 90.8, "formula": "Se53Si53Ti32Zn47", "electron_barrier_eV": 1.06, "hole_barrier_eV": 1.23, "interface_energy_J_per_m2": 1.09, "rough_electron_barriers_at_the_semiconductors_upper_and_lower_faces_from_the_field_in_its_middle_eV": [1.21, 0.9], "k_mesh": [4, 4, 1], "largest_force_eV_per_angstrom": 0.049, "relaxation_settled": true, "thickest_mixed_layer_angstrom": 0.0, "contact_atoms": 85, "contact_atoms_over_3.6_angstrom_from_the_semiconductors": 54, "structure_from_the_learned_potential": {"lattice_angstrom": [[8.015, 5.667, 0.0], [-8.015, 5.667, 0.0], [1.082, 4.431, 38.796]], "species": ["Si", "Si", "Si", "Si", "Si", "Si", "Si", "Si", "Si", "Si", "Si", "Si", "Ti", "Ti", "Ti", "Ti", "Si", "Si", "Ti", "Ti", "Ti", "Ti", "Zn", "Se", "Se", "Se", "Se", "Se", "Se", "Se", "Se", "Zn", "Zn", "Zn", "Zn", "Zn", "Zn", "Zn", "Zn", "Se", "Se", "Se", "Se", "Se", "Se", "Se", "Se", "Zn", "Zn", "Zn", "Zn", "Se", "Se", "Se", "Se", "Zn", "Zn", "Zn", "Zn", "Se", "Se", "Se", "Se", "Zn", "Zn", "Zn", "Zn", "Se", "Se", "Se", "Se", "Zn", "Zn", "Zn", "Zn", "Se", "Se", "Se", "Se", "Zn", "Zn", "Zn", "Zn", "Se", "Se", "Se", "Se", "Zn", "Zn", "Zn", "Zn", "Se", "Se", "Se", "Se", "Zn", "Zn", "Zn", "Zn", "Se", "Se", "Se", "Zn", "Zn", "Se", "Zn", "Zn", "Zn", "Zn", "Zn", "Se", "Se", "Zn", "Se", "Se", "Se", "Zn", "Zn", "Se", "Se", "Se", "Se", "Si", "Si", "Ti", "Si", "Ti", "Ti", "Ti", "Ti", "Ti", "Ti", "Ti", "Si", "Si", "Si", "Si", "Si", "Si", "Si", "Si", "Si", "Si", "Si", "Si", "Si", "Si", "Si", "Si", "Ti", "Ti", "Ti", "Ti", "Ti", "Ti", "Ti", "Ti", "Si", "Si", "Si", "Si", "Si", "Si", "Si", "Si", "Si", "Si", "Si", "Si", "Si", "Si", "Si", "Si", "Ti", "Ti", "Ti", "Ti", "Ti", "Ti", "Ti", "Ti", "Si", "Si", "Si", "Si"], "cartesian_positions_angstrom": [[2.74, 4.058, -15.423], [-7.369, 5.518, -15.394], [-3.286, 2.856, -15.362], [0.969, 6.003, -15.3], [-1.336, 6.978, -15.276], [-5.051, 4.553, -15.246], [-0.988, 1.758, -15.188], [-2.954, 8.798, -15.008], [-1.579, 4.562, -14.4], [-5.793, 7.244, -14.28], [4.554, 6.372, -14.184], [0.239, 8.674, -14.148], [0.684, 3.64, -13.974], [-3.446, 6.2, -13.906], [2.689, 8.009, -13.828], [6.619, 5.035, -13.787], [2.492, 5.425, -13.427], [0.146, 1.272, -13.041], [-6.288, 4.977, -13.008], [0.007, 6.225, -12.978], [-2.033, 2.54, -12.834], [-1.996, 8.216, -12.597], [-4.789, 7.927, -12.172], [-4.056, 4.162, -12.083], [4.433, 4.444, -11.899], [-0.165, 9.751, -11.595], [-0.156, 4.053, -11.6], [1.986, 7.118, -10.195], [-2.012, 7.043, -10.151], [5.948, 7.252, -10.141], [-5.947, 7.078, -10.081], [-3.994, 5.578, -9.931], [4.01, 5.802, -9.856], [7.884, 5.83, -9.876], [0.058, 5.74, -9.78], [1.971, 8.428, -8.091], [-1.984, 8.467, -8.067], [2.046, 2.822, -8.018], [-2.015, 2.827, -8.027], [4.033, 4.234, -8.009], [0.002, 9.921, -7.997], [-4.036, 4.193, -7.977], [0.015, 4.204, -7.941], [2.004, 7.084, -6.011], [-2.004, 7.084, -6.011], [-2.004, 1.417, -6.011], [2.004, 1.417, -6.011], [-4.007, 5.667, -6.011], [0.0, 0.0, -6.011], [0.0, 5.667, -6.011], [4.007, 5.667, -6.011], [-4.007, 4.25, -4.007], [0.0, 9.918, -4.007], [0.0, 4.25, -4.007], [4.007, 4.25, -4.007], [-2.004, 8.501, -4.007], [2.004, 2.834, -4.007], [2.004, 8.501, -4.007], [-2.004, 2.834, -4.007], [-2.004, 7.084, -2.004], [2.004, 1.417, -2.004], [2.004, 7.084, -2.004], [-2.004, 1.417, -2.004], [0.0, 0.0, -2.004], [4.007, 5.667, -2.004], [-4.007, 5.667, -2.004], [0.0, 5.667, -2.004], [0.0, 9.918, 0.0], [4.007, 4.25, 0.0], [-4.007, 4.25, 0.0], [0.0, 4.25, 0.0], [2.004, 2.834, 0.0], [-2.004, 2.834, 0.0], [-2.004, 8.501, 0.0], [2.004, 8.501, 0.0], [2.004, 1.417, 2.004], [-2.004, 1.417, 2.004], [-2.004, 7.084, 2.004], [2.004, 7.084, 2.004], [4.007, 5.667, 2.004], [0.0, 5.667, 2.004], [0.0, 0.0, 2.004], [-4.007, 5.667, 2.004], [4.007, 4.25, 4.007], [0.0, 4.25, 4.007], [0.0, 9.918, 4.007], [-4.007, 4.25, 4.007], [-2.004, 2.834, 4.007], [2.004, 8.501, 4.007], [2.004, 2.834, 4.007], [-2.004, 8.501, 4.007], [-2.004, 1.417, 6.011], [2.004, 7.084, 6.011], [2.004, 1.417, 6.011], [-2.004, 7.084, 6.011], [0.0, 5.667, 6.011], [-4.007, 5.667, 6.011], [4.007, 5.667, 6.011], [0.0, 0.0, 6.011], [0.005, 4.201, 7.95], [-4.05, 4.208, 7.977], [4.018, 4.22, 7.986], [-1.953, 8.557, 7.993], [-2.026, 2.845, 8.008], [0.022, 10.007, 8.156], [2.021, 2.784, 8.042], [1.964, 8.443, 8.067], [-4.139, 5.765, 9.814], [0.148, 5.712, 9.847], [3.902, 5.649, 9.928], [-2.021, 6.972, 9.872], [5.904, 7.102, 10.028], [0.091, 0.317, 10.076], [2.049, 7.124, 10.088], [-5.923, 7.301, 10.165], [-0.164, 4.044, 11.714], [-2.324, 8.082, 11.981], [-2.403, 2.847, 12.035], [-4.267, 4.506, 12.087], [4.277, 4.525, 12.216], [0.051, 7.827, 12.62], [-0.03, 11.197, 12.669], [-2.899, 6.188, 13.621], [1.126, 3.358, 13.656], [5.672, 6.305, 13.725], [3.382, 7.518, 13.731], [1.73, 9.482, 13.754], [-0.383, 5.454, 13.831], [-4.429, 8.204, 13.848], [2.848, 5.13, 14.657], [-3.193, 3.8, 14.642], [0.843, 0.977, 14.733], [-1.137, 8.098, 14.824], [-0.864, 2.866, 14.961], [-4.803, 5.777, 15.062], [1.285, 7.133, 15.151], [5.168, 4.273, 15.216], [4.481, 7.099, 15.971], [0.483, 9.955, 15.992], [-1.602, 5.739, 16.034], [2.429, 2.89, 16.072], [6.799, 6.109, 16.176], [0.751, 4.738, 16.22], [2.806, 8.969, 16.208], [-3.265, 7.557, 16.251], [-6.109, 6.115, 17.191], [-2.104, 3.279, 17.123], [-0.059, 7.518, 17.23], [3.92, 4.702, 17.221], [-3.678, 5.251, 17.506], [0.306, 2.42, 17.492], [2.364, 6.672, 17.523], [-1.657, 9.489, 17.515], [5.556, 6.603, 18.414], [1.551, 9.438, 18.426], [-4.49, 8.033, 18.467], [-0.478, 5.178, 18.441], [-0.052, 11.413, 18.76], [3.977, 8.581, 18.759], [-2.064, 7.166, 18.783], [1.932, 4.339, 18.78], [-4.902, 5.721, 19.724], [-0.905, 2.877, 19.72], [1.11, 7.13, 19.717], [5.116, 4.303, 19.718], [1.443, 1.905, 19.932], [-2.552, 4.743, 19.937], [-0.54, 8.984, 19.908], [3.482, 6.163, 19.93], [-3.39, 7.515, 20.873], [0.62, 4.691, 20.87], [2.664, 8.957, 20.832], [6.633, 6.116, 20.87], [-0.962, 6.672, 21.219], [3.032, 3.832, 21.197], [-2.943, 2.433, 21.267], [-6.988, 5.262, 21.194], [0.215, 2.341, 22.152], [-3.743, 5.213, 22.166], [-1.766, 9.465, 22.123], [2.258, 6.615, 22.14], [-5.372, 7.161, 22.48], [-1.336, 4.311, 22.491], [0.669, 8.573, 22.35], [4.689, 5.753, 22.474]]}, "structure_relaxed_in_r2scan": {"lattice_angstrom": [[8.015, 5.667, 0.0], [-8.015, 5.667, 0.0], [1.149, 4.369, 38.835]], "species": ["Si", "Si", "Si", "Si", "Si", "Si", "Si", "Si", "Si", "Si", "Si", "Si", "Ti", "Ti", "Ti", "Ti", "Si", "Si", "Ti", "Ti", "Ti", "Ti", "Zn", "Se", "Se", "Se", "Se", "Se", "Se", "Se", "Se", "Zn", "Zn", "Zn", "Zn", "Zn", "Zn", "Zn", "Zn", "Se", "Se", "Se", "Se", "Se", "Se", "Se", "Se", "Zn", "Zn", "Zn", "Zn", "Se", "Se", "Se", "Se", "Zn", "Zn", "Zn", "Zn", "Se", "Se", "Se", "Se", "Zn", "Zn", "Zn", "Zn", "Se", "Se", "Se", "Se", "Zn", "Zn", "Zn", "Zn", "Se", "Se", "Se", "Se", "Zn", "Zn", "Zn", "Zn", "Se", "Se", "Se", "Se", "Zn", "Zn", "Zn", "Zn", "Se", "Se", "Se", "Se", "Zn", "Zn", "Zn", "Zn", "Se", "Se", "Se", "Zn", "Zn", "Se", "Zn", "Zn", "Zn", "Zn", "Zn", "Se", "Se", "Zn", "Se", "Se", "Se", "Zn", "Zn", "Se", "Se", "Se", "Se", "Si", "Si", "Ti", "Si", "Ti", "Ti", "Ti", "Ti", "Ti", "Ti", "Ti", "Si", "Si", "Si", "Si", "Si", "Si", "Si", "Si", "Si", "Si", "Si", "Si", "Si", "Si", "Si", "Si", "Ti", "Ti", "Ti", "Ti", "Ti", "Ti", "Ti", "Ti", "Si", "Si", "Si", "Si", "Si", "Si", "Si", "Si", "Si", "Si", "Si", "Si", "Si", "Si", "Si", "Si", "Ti", "Ti", "Ti", "Ti", "Ti", "Ti", "Ti", "Ti", "Si", "Si", "Si", "Si"], "cartesian_positions_angstrom": [[2.697, 4.058, -15.458], [-7.428, 5.512, -15.396], [-3.308, 2.863, -15.397], [0.918, 6.027, -15.332], [-1.373, 6.991, -15.343], [-5.078, 4.565, -15.281], [-1.009, 1.804, -15.229], [-2.942, 8.832, -15.022], [-1.588, 4.58, -14.485], [-5.766, 7.241, -14.273], [4.545, 6.401, -14.199], [0.206, 8.654, -14.182], [0.652, 3.62, -13.991], [-3.431, 6.209, -13.923], [2.659, 8.016, -13.914], [6.609, 5.057, -13.743], [2.468, 5.442, -13.484], [0.169, 1.267, -13.107], [-6.278, 4.934, -13.033], [-0.009, 6.228, -13.001], [-2.01, 2.588, -12.899], [-1.986, 8.237, -12.574], [-4.696, 7.831, -12.124], [-4.051, 4.174, -12.103], [4.396, 4.454, -11.912], [-0.12, 9.73, -11.565], [-0.15, 4.081, -11.603], [2.01, 7.121, -10.174], [-1.992, 7.042, -10.146], [5.96, 7.252, -10.139], [-5.942, 7.049, -10.087], [-3.968, 5.56, -9.944], [4.022, 5.809, -9.852], [7.867, 5.807, -9.858], [0.097, 5.741, -9.766], [1.986, 8.424, -8.094], [-1.974, 8.468, -8.068], [2.056, 2.809, -8.038], [-2.009, 2.818, -8.038], [4.042, 4.23, -8.005], [0.011, 9.912, -7.975], [-4.022, 4.194, -7.968], [0.023, 4.195, -7.93], [2.004, 7.084, -6.011], [-2.004, 7.084, -6.011], [-2.004, 1.417, -6.011], [2.004, 1.417, -6.011], [-4.007, 5.667, -6.011], [0.0, 0.0, -6.011], [0.0, 5.667, -6.011], [4.007, 5.667, -6.011], [-4.007, 4.25, -4.007], [0.0, 9.918, -4.007], [0.0, 4.25, -4.007], [4.007, 4.25, -4.007], [-2.004, 8.501, -4.007], [2.004, 2.834, -4.007], [2.004, 8.501, -4.007], [-2.004, 2.834, -4.007], [-2.004, 7.084, -2.004], [2.004, 1.417, -2.004], [2.004, 7.084, -2.004], [-2.004, 1.417, -2.004], [0.0, 0.0, -2.004], [4.007, 5.667, -2.004], [-4.007, 5.667, -2.004], [0.0, 5.667, -2.004], [0.0, 9.918, 0.0], [4.007, 4.25, 0.0], [-4.007, 4.25, 0.0], [0.0, 4.25, 0.0], [2.004, 2.834, 0.0], [-2.004, 2.834, 0.0], [-2.004, 8.501, 0.0], [2.004, 8.501, 0.0], [2.004, 1.417, 2.004], [-2.004, 1.417, 2.004], [-2.004, 7.084, 2.004], [2.004, 7.084, 2.004], [4.007, 5.667, 2.004], [0.0, 5.667, 2.004], [0.0, 0.0, 2.004], [-4.007, 5.667, 2.004], [4.007, 4.25, 4.007], [0.0, 4.25, 4.007], [0.0, 9.918, 4.007], [-4.007, 4.25, 4.007], [-2.004, 2.834, 4.007], [2.004, 8.501, 4.007], [2.004, 2.834, 4.007], [-2.004, 8.501, 4.007], [-2.004, 1.417, 6.011], [2.004, 7.084, 6.011], [2.004, 1.417, 6.011], [-2.004, 7.084, 6.011], [0.0, 5.667, 6.011], [-4.007, 5.667, 6.011], [4.007, 5.667, 6.011], [0.0, 0.0, 6.011], [-0.004, 4.211, 7.952], [-4.05, 4.218, 7.967], [4.012, 4.222, 7.98], [-1.95, 8.574, 7.986], [-2.033, 2.845, 8.015], [0.017, 10.025, 8.154], [2.009, 2.786, 8.044], [1.951, 8.463, 8.05], [-4.137, 5.791, 9.778], [0.131, 5.758, 9.821], [3.904, 5.679, 9.901], [-2.025, 7.023, 9.894], [5.893, 7.135, 10.047], [0.072, 0.332, 10.098], [2.042, 7.152, 10.064], [-5.93, 7.304, 10.16], [-0.152, 4.084, 11.703], [-2.312, 8.14, 12.023], [-2.371, 2.898, 12.079], [-4.248, 4.578, 12.085], [4.25, 4.538, 12.196], [0.075, 7.808, 12.651], [-0.085, 11.18, 12.666], [-2.955, 6.157, 13.615], [1.104, 3.357, 13.633], [5.643, 6.302, 13.755], [3.322, 7.523, 13.711], [1.741, 9.536, 13.748], [-0.379, 5.448, 13.844], [-4.464, 8.217, 13.846], [2.824, 5.144, 14.694], [-3.216, 3.784, 14.655], [0.826, 0.965, 14.745], [-1.186, 8.094, 14.774], [-0.873, 2.854, 14.934], [-4.828, 5.787, 15.059], [1.295, 7.144, 15.163], [5.163, 4.283, 15.254], [4.437, 7.06, 15.972], [0.46, 9.934, 16.001], [-1.606, 5.712, 16.033], [2.404, 2.868, 16.068], [6.793, 6.095, 16.193], [0.772, 4.735, 16.255], [2.827, 8.971, 16.215], [-3.263, 7.55, 16.26], [-6.082, 6.096, 17.205], [-2.077, 3.262, 17.133], [-0.039, 7.497, 17.228], [3.928, 4.69, 17.25], [-3.652, 5.236, 17.51], [0.316, 2.399, 17.482], [2.373, 6.657, 17.539], [-1.652, 9.456, 17.513], [5.557, 6.591, 18.427], [1.561, 9.42, 18.428], [-4.49, 8.012, 18.465], [-0.482, 5.172, 18.454], [-0.056, 11.386, 18.75], [3.976, 8.556, 18.759], [-2.08, 7.139, 18.803], [1.924, 4.306, 18.794], [-4.893, 5.684, 19.721], [-0.894, 2.837, 19.712], [1.109, 7.086, 19.716], [5.123, 4.274, 19.721], [1.473, 1.873, 19.942], [-2.533, 4.711, 19.969], [-0.516, 8.949, 19.916], [3.49, 6.14, 19.943], [-3.362, 7.501, 20.897], [0.639, 4.655, 20.89], [2.714, 8.933, 20.855], [6.663, 6.072, 20.863], [-0.95, 6.62, 21.22], [3.041, 3.792, 21.225], [-2.909, 2.381, 21.266], [-6.959, 5.211, 21.184], [0.229, 2.282, 22.153], [-3.716, 5.181, 22.212], [-1.735, 9.428, 22.133], [2.284, 6.568, 22.166], [-5.373, 7.127, 22.48], [-1.338, 4.235, 22.517], [0.7, 8.518, 22.31], [4.706, 5.71, 22.488]]}}, {"contact_face": "(100)", "contact_strains_percent": [2.0, -4.7], "area_angstrom2": 68.1, "formula": "Se39Si41Ti24Zn34", "electron_barrier_eV": 0.79, "hole_barrier_eV": 1.5, "interface_energy_J_per_m2": 1.25, "rough_electron_barriers_at_the_semiconductors_upper_and_lower_faces_from_the_field_in_its_middle_eV": [1.09, 0.49], "k_mesh": [6, 2, 1], "largest_force_eV_per_angstrom": 0.069, "relaxation_settled": true, "thickest_mixed_layer_angstrom": 0.3, "contact_atoms": 65, "contact_atoms_over_3.6_angstrom_from_the_semiconductors": 44, "structure_from_the_learned_potential": {"lattice_angstrom": [[0.0, 5.667, 0.0], [-12.022, 0.0, 0.0], [3.942, 0.777, 38.482]], "species": ["Si", "Si", "Si", "Ti", "Si", "Ti", "Si", "Si", "Ti", "Ti", "Si", "Si", "Si", "Si", "Si", "Ti", "Ti", "Se", "Ti", "Se", "Se", "Se", "Se", "Se", "Zn", "Zn", "Zn", "Zn", "Zn", "Zn", "Se", "Se", "Se", "Se", "Se", "Se", "Zn", "Zn", "Zn", "Se", "Se", "Se", "Zn", "Zn", "Zn", "Se", "Se", "Se", "Zn", "Zn", "Zn", "Se", "Se", "Se", "Zn", "Zn", "Zn", "Se", "Se", "Se", "Zn", "Zn", "Zn", "Se", "Se", "Se", "Zn", "Zn", "Zn", "Se", "Se", "Se", "Zn", "Zn", "Zn", "Se", "Se", "Se", "Zn", "Zn", "Zn", "Zn", "Zn", "Zn", "Se", "Se", "Se", "Se", "Se", "Se", "Zn", "Ti", "Ti", "Ti", "Si", "Si", "Ti", "Ti", "Si", "Si", "Si", "Si", "Si", "Si", "Ti", "Si", "Ti", "Si", "Si", "Si", "Si", "Si", "Ti", "Ti", "Ti", "Ti", "Si", "Si", "Si", "Si", "Si", "Si", "Si", "Si", "Ti", "Ti", "Ti", "Ti", "Si", "Si", "Si", "Si", "Si", "Si", "Si", "Si", "Ti", "Ti"], "cartesian_positions_angstrom": [[-4.058, 2.564, -15.701], [-10.067, 2.498, -15.661], [-5.922, 0.72, -15.65], [-7.988, 4.457, -15.633], [0.008, 0.641, -15.615], [-2.008, 4.451, -15.625], [-0.75, 2.604, -14.44], [-3.086, 0.726, -14.428], [-10.974, 4.469, -14.403], [-4.88, 4.483, -14.38], [-6.88, 2.613, -14.343], [-9.034, 0.642, -14.313], [-2.842, 3.005, -13.537], [-9.005, 3.337, -13.455], [-6.943, 5.487, -13.393], [-5.056, 1.587, -13.074], [-10.934, 1.596, -13.058], [-12.132, 5.106, -12.305], [-7.97, 1.643, -11.988], [-4.198, 3.89, -11.9], [-7.809, 4.236, -11.516], [-2.03, 1.502, -10.123], [-6.012, 1.357, -10.168], [-9.974, 1.56, -10.191], [-3.871, 5.633, -9.964], [-0.07, 5.756, -9.96], [-8.093, 5.733, -9.605], [-2.02, 2.754, -8.062], [-5.948, 2.775, -8.064], [-10.069, 2.844, -8.01], [-0.017, 4.255, -8.056], [-4.004, 4.226, -8.005], [-8.003, 4.145, -7.88], [-2.004, 1.417, -6.011], [-10.018, 1.417, -6.011], [-6.011, 1.417, -6.011], [0.0, 0.0, -6.011], [-8.014, 0.0, -6.011], [-4.007, 0.0, -6.011], [0.0, 4.25, -4.007], [-8.014, 4.25, -4.007], [-4.007, 4.25, -4.007], [-10.018, 2.834, -4.007], [-6.011, 2.834, -4.007], [-2.004, 2.834, -4.007], [-10.018, 1.417, -2.004], [-6.011, 1.417, -2.004], [-2.004, 1.417, -2.004], [-8.014, 0.0, -2.004], [-4.007, 0.0, -2.004], [0.0, 0.0, -2.004], [-8.014, 4.25, 0.0], [-4.007, 4.25, 0.0], [0.0, 4.25, 0.0], [-6.011, 2.834, 0.0], [-2.004, 2.834, 0.0], [-10.018, 2.834, 0.0], [-6.011, 1.417, 2.004], [-2.004, 1.417, 2.004], [-10.018, 1.417, 2.004], [-4.007, 0.0, 2.004], [0.0, 0.0, 2.004], [-8.014, 0.0, 2.004], [-4.007, 4.25, 4.007], [0.0, 4.25, 4.007], [-8.014, 4.25, 4.007], [-2.004, 2.834, 4.007], [-10.018, 2.834, 4.007], [-6.011, 2.834, 4.007], [-2.004, 1.417, 6.011], [-10.018, 1.417, 6.011], [-6.011, 1.417, 6.011], [0.0, 0.0, 6.011], [-8.014, 0.0, 6.011], [-4.007, 0.0, 6.011], [-3.994, 4.224, 7.928], [-0.006, 4.22, 8.012], [-8.024, 4.235, 8.021], [-10.037, 2.823, 8.025], [-6.002, 2.832, 8.038], [-1.988, 2.759, 8.078], [-3.963, 5.793, 9.791], [-7.973, 5.751, 9.908], [-0.086, 5.646, 9.977], [-10.053, 1.395, 10.075], [-6.016, 1.467, 10.128], [-1.979, 1.45, 10.144], [-4.049, 3.831, 11.317], [-7.806, 4.379, 11.976], [0.008, 4.286, 12.105], [-10.366, 2.421, 12.328], [-5.978, 2.702, 12.54], [-9.944, 5.299, 13.194], [-4.055, 5.3, 13.187], [-8.171, 1.634, 13.37], [-2.331, 1.472, 13.467], [-7.061, 5.289, 14.362], [-0.99, 5.277, 14.393], [-2.865, 3.532, 14.467], [-11.058, 1.356, 14.6], [-5.074, 1.369, 14.605], [-9.07, 3.481, 14.631], [-5.15, 3.845, 14.992], [-11.124, 4.252, 15.61], [-1.064, 2.366, 15.666], [-9.06, 0.504, 15.651], [-7.128, 2.374, 15.66], [-3.074, 0.461, 15.676], [-0.079, 0.46, 16.895], [-6.088, 0.443, 16.871], [-2.056, 4.296, 16.88], [-8.018, 4.322, 16.905], [-10.072, 2.404, 16.922], [-4.058, 2.427, 16.884], [-4.052, 5.254, 18.085], [-10.076, 5.216, 18.051], [-2.025, 1.5, 18.038], [-8.021, 1.485, 18.046], [-0.088, 3.305, 18.06], [-6.052, 3.354, 18.026], [-3.088, 3.32, 19.294], [-9.088, 3.308, 19.304], [-5.056, 1.495, 19.289], [-11.044, 1.482, 19.295], [-1.056, 5.24, 19.303], [-7.062, 5.237, 19.312], [-7.065, 2.402, 20.46], [-1.066, 2.402, 20.435], [-5.028, 4.312, 20.461], [-11.034, 4.31, 20.452], [-3.099, 0.507, 20.447], [-9.105, 0.496, 20.451], [-6.072, 0.482, 21.694], [-0.069, 0.48, 21.672], [-8.034, 4.343, 21.69], [-2.036, 4.346, 21.673], [-4.042, 2.411, 21.736], [-10.063, 2.406, 21.743]]}, "structure_relaxed_in_r2scan": {"lattice_angstrom": [[0.0, 5.667, 0.0], [-12.022, 0.0, 0.0], [3.898, 0.771, 38.473]], "species": ["Si", "Si", "Si", "Ti", "Si", "Ti", "Si", "Si", "Ti", "Ti", "Si", "Si", "Si", "Si", "Si", "Ti", "Ti", "Se", "Ti", "Se", "Se", "Se", "Se", "Se", "Zn", "Zn", "Zn", "Zn", "Zn", "Zn", "Se", "Se", "Se", "Se", "Se", "Se", "Zn", "Zn", "Zn", "Se", "Se", "Se", "Zn", "Zn", "Zn", "Se", "Se", "Se", "Zn", "Zn", "Zn", "Se", "Se", "Se", "Zn", "Zn", "Zn", "Se", "Se", "Se", "Zn", "Zn", "Zn", "Se", "Se", "Se", "Zn", "Zn", "Zn", "Se", "Se", "Se", "Zn", "Zn", "Zn", "Se", "Se", "Se", "Zn", "Zn", "Zn", "Zn", "Zn", "Zn", "Se", "Se", "Se", "Se", "Se", "Se", "Zn", "Ti", "Ti", "Ti", "Si", "Si", "Ti", "Ti", "Si", "Si", "Si", "Si", "Si", "Si", "Ti", "Si", "Ti", "Si", "Si", "Si", "Si", "Si", "Ti", "Ti", "Ti", "Ti", "Si", "Si", "Si", "Si", "Si", "Si", "Si", "Si", "Ti", "Ti", "Ti", "Ti", "Si", "Si", "Si", "Si", "Si", "Si", "Si", "Si", "Ti", "Ti"], "cartesian_positions_angstrom": [[-4.026, 2.571, -15.738], [-10.025, 2.529, -15.669], [-5.886, 0.708, -15.671], [-7.96, 4.446, -15.628], [0.089, 0.627, -15.684], [-1.985, 4.434, -15.626], [-0.732, 2.55, -14.486], [-3.066, 0.73, -14.457], [-10.982, 4.479, -14.358], [-4.834, 4.485, -14.374], [-6.848, 2.617, -14.334], [-9.027, 0.64, -14.358], [-2.842, 3.032, -13.56], [-8.998, 3.338, -13.464], [-6.925, 5.524, -13.432], [-5.022, 1.614, -13.045], [-10.902, 1.589, -13.057], [-12.194, 5.155, -12.328], [-8.013, 1.628, -12.007], [-4.173, 3.899, -11.861], [-7.743, 4.268, -11.532], [-2.048, 1.506, -10.107], [-6.021, 1.38, -10.171], [-10.004, 1.522, -10.174], [-3.893, 5.646, -9.955], [-0.102, 5.75, -9.97], [-8.092, 5.73, -9.612], [-2.03, 2.756, -8.065], [-5.955, 2.778, -8.086], [-10.082, 2.836, -8.034], [-0.028, 4.251, -8.047], [-4.011, 4.229, -7.991], [-8.013, 4.143, -7.876], [-2.004, 1.417, -6.011], [-10.018, 1.417, -6.011], [-6.011, 1.417, -6.011], [0.0, 0.0, -6.011], [-8.014, 0.0, -6.011], [-4.007, 0.0, -6.011], [0.0, 4.25, -4.007], [-8.014, 4.25, -4.007], [-4.007, 4.25, -4.007], [-10.018, 2.834, -4.007], [-6.011, 2.834, -4.007], [-2.004, 2.834, -4.007], [-10.018, 1.417, -2.004], [-6.011, 1.417, -2.004], [-2.004, 1.417, -2.004], [-8.014, 0.0, -2.004], [-4.007, 0.0, -2.004], [0.0, 0.0, -2.004], [-8.014, 4.25, 0.0], [-4.007, 4.25, 0.0], [0.0, 4.25, 0.0], [-6.011, 2.834, 0.0], [-2.004, 2.834, 0.0], [-10.018, 2.834, 0.0], [-6.011, 1.417, 2.004], [-2.004, 1.417, 2.004], [-10.018, 1.417, 2.004], [-4.007, 0.0, 2.004], [0.0, 0.0, 2.004], [-8.014, 0.0, 2.004], [-4.007, 4.25, 4.007], [0.0, 4.25, 4.007], [-8.014, 4.25, 4.007], [-2.004, 2.834, 4.007], [-10.018, 2.834, 4.007], [-6.011, 2.834, 4.007], [-2.004, 1.417, 6.011], [-10.018, 1.417, 6.011], [-6.011, 1.417, 6.011], [0.0, 0.0, 6.011], [-8.014, 0.0, 6.011], [-4.007, 0.0, 6.011], [-3.991, 4.221, 7.93], [-0.003, 4.21, 7.999], [-8.022, 4.237, 8.014], [-10.034, 2.819, 8.051], [-5.996, 2.832, 8.057], [-1.99, 2.747, 8.094], [-3.979, 5.769, 9.828], [-7.958, 5.766, 9.908], [-0.075, 5.615, 9.983], [-10.053, 1.389, 10.109], [-6.006, 1.491, 10.138], [-1.968, 1.407, 10.114], [-3.939, 3.826, 11.373], [-7.784, 4.36, 11.962], [0.005, 4.263, 12.106], [-10.266, 2.458, 12.381], [-5.889, 2.771, 12.576], [-9.926, 5.297, 13.152], [-4.057, 5.366, 13.184], [-8.08, 1.673, 13.366], [-2.333, 1.502, 13.49], [-7.075, 5.246, 14.34], [-1.015, 5.262, 14.353], [-3.003, 3.552, 14.552], [-11.064, 1.302, 14.615], [-5.104, 1.406, 14.609], [-9.086, 3.473, 14.612], [-5.143, 4.193, 15.436], [-11.143, 4.278, 15.599], [-1.077, 2.379, 15.622], [-9.009, 0.537, 15.605], [-7.092, 2.421, 15.633], [-3.071, 0.492, 15.655], [-0.094, 0.481, 16.885], [-6.083, 0.462, 16.833], [-2.047, 4.296, 16.882], [-8.039, 4.337, 16.882], [-10.088, 2.399, 16.856], [-4.054, 2.422, 16.869], [-4.065, 5.229, 18.026], [-10.092, 5.218, 18.014], [-2.054, 1.483, 18.039], [-8.04, 1.48, 18.021], [-0.074, 3.315, 18.034], [-6.078, 3.325, 18.026], [-3.087, 3.323, 19.279], [-9.078, 3.322, 19.259], [-5.067, 1.462, 19.254], [-11.074, 1.465, 19.259], [-1.06, 5.234, 19.276], [-7.07, 5.23, 19.273], [-7.07, 2.389, 20.444], [-1.079, 2.388, 20.43], [-5.056, 4.279, 20.422], [-11.062, 4.281, 20.423], [-3.095, 0.504, 20.417], [-9.095, 0.511, 20.408], [-6.052, 0.479, 21.64], [-0.046, 0.483, 21.643], [-8.078, 4.322, 21.638], [-2.067, 4.325, 21.637], [-4.054, 2.404, 21.709], [-10.068, 2.394, 21.728]]}}, {"contact_face": "(111)", "contact_strains_percent": [5.7, -4.7], "area_angstrom2": 90.8, "formula": "Se53Si54Ti33Zn48", "electron_barrier_eV": 0.82, "hole_barrier_eV": 1.47, "interface_energy_J_per_m2": 1.0, "rough_electron_barriers_at_the_semiconductors_upper_and_lower_faces_from_the_field_in_its_middle_eV": [1.08, 0.56], "k_mesh": [4, 4, 1], "largest_force_eV_per_angstrom": 0.113, "relaxation_settled": true, "thickest_mixed_layer_angstrom": 0.8, "contact_atoms": 87, "contact_atoms_over_3.6_angstrom_from_the_semiconductors": 56, "structure_from_the_learned_potential": {"lattice_angstrom": [[8.015, 5.667, 0.0], [-8.015, 5.667, 0.0], [7.716, 0.057, 39.51]], "species": ["Si", "Si", "Si", "Si", "Si", "Si", "Si", "Si", "Si", "Si", "Si", "Si", "Ti", "Ti", "Ti", "Ti", "Si", "Ti", "Ti", "Ti", "Si", "Si", "Se", "Ti", "Ti", "Se", "Se", "Zn", "Se", "Zn", "Se", "Se", "Se", "Zn", "Se", "Zn", "Se", "Zn", "Zn", "Zn", "Zn", "Zn", "Se", "Zn", "Se", "Se", "Se", "Se", "Se", "Se", "Se", "Zn", "Zn", "Zn", "Zn", "Se", "Se", "Se", "Se", "Zn", "Zn", "Zn", "Zn", "Se", "Se", "Se", "Se", "Zn", "Zn", "Zn", "Zn", "Se", "Se", "Se", "Se", "Zn", "Zn", "Zn", "Zn", "Se", "Se", "Se", "Se", "Zn", "Zn", "Zn", "Zn", "Se", "Se", "Se", "Se", "Zn", "Zn", "Zn", "Zn", "Se", "Se", "Se", "Se", "Zn", "Zn", "Zn", "Zn", "Se", "Se", "Se", "Se", "Zn", "Zn", "Zn", "Zn", "Zn", "Zn", "Zn", "Zn", "Se", "Se", "Se", "Se", "Se", "Se", "Zn", "Se", "Se", "Ti", "Zn", "Si", "Ti", "Si", "Si", "Ti", "Ti", "Ti", "Ti", "Ti", "Si", "Ti", "Si", "Si", "Si", "Si", "Si", "Si", "Si", "Si", "Si", "Si", "Si", "Si", "Si", "Si", "Si", "Ti", "Ti", "Ti", "Ti", "Ti", "Ti", "Ti", "Ti", "Si", "Si", "Si", "Si", "Si", "Si", "Si", "Si", "Si", "Si", "Si", "Si", "Si", "Si", "Si", "Si", "Ti", "Ti", "Ti", "Ti", "Ti", "Ti", "Ti", "Ti", "Si", "Si", "Si", "Si"], "cartesian_positions_angstrom": [[-2.65, 6.743, -16.408], [-0.855, 2.542, -16.323], [1.167, 9.589, -16.283], [3.191, 5.348, -16.256], [3.604, 2.997, -16.074], [7.552, 5.827, -16.052], [-2.448, 4.349, -16.047], [1.652, 7.214, -16.006], [0.846, 4.43, -15.276], [-1.024, 8.78, -15.192], [4.892, 7.274, -15.082], [-5.312, 5.811, -15.103], [1.17, 2.047, -14.889], [5.167, 4.781, -14.771], [-0.712, 6.265, -14.713], [3.233, 9.13, -14.616], [-3.072, 5.95, -14.005], [0.475, 10.577, -13.927], [-1.52, 3.624, -13.855], [2.407, 6.016, -13.802], [-4.453, 7.962, -13.788], [0.884, 8.073, -13.765], [-0.351, 1.48, -12.955], [-1.917, 8.326, -12.84], [5.149, 7.214, -12.571], [4.374, 4.791, -12.295], [0.348, 4.902, -12.295], [1.726, 2.776, -12.162], [-3.595, 3.992, -12.098], [2.463, 8.03, -11.925], [0.047, 9.562, -11.639], [-2.068, 7.182, -10.286], [-5.996, 7.091, -10.092], [-0.061, 5.786, -10.052], [6.024, 7.095, -9.989], [-3.948, 5.702, -10.045], [2.068, 7.042, -9.794], [0.002, 11.346, -9.885], [4.095, 5.722, -9.724], [-1.991, 8.406, -8.092], [1.957, 2.804, -8.033], [-2.002, 2.867, -7.985], [-0.011, 4.288, -8.089], [2.033, 8.578, -7.913], [-3.991, 4.3, -8.057], [-0.016, 9.88, -7.959], [4.013, 4.135, -7.969], [2.004, 7.084, -6.011], [-2.004, 7.084, -6.011], [-2.004, 1.417, -6.011], [2.004, 1.417, -6.011], [-4.007, 5.667, -6.011], [0.0, 0.0, -6.011], [0.0, 5.667, -6.011], [4.007, 5.667, -6.011], [-4.007, 4.25, -4.007], [0.0, 9.918, -4.007], [0.0, 4.25, -4.007], [4.007, 4.25, -4.007], [-2.004, 8.501, -4.007], [2.004, 2.834, -4.007], [2.004, 8.501, -4.007], [-2.004, 2.834, -4.007], [-2.004, 7.084, -2.004], [2.004, 1.417, -2.004], [2.004, 7.084, -2.004], [-2.004, 1.417, -2.004], [0.0, 0.0, -2.004], [4.007, 5.667, -2.004], [-4.007, 5.667, -2.004], [0.0, 5.667, -2.004], [0.0, 9.918, 0.0], [4.007, 4.25, 0.0], [-4.007, 4.25, 0.0], [0.0, 4.25, 0.0], [2.004, 2.834, 0.0], [-2.004, 2.834, 0.0], [-2.004, 8.501, 0.0], [2.004, 8.501, 0.0], [2.004, 1.417, 2.004], [-2.004, 1.417, 2.004], [-2.004, 7.084, 2.004], [2.004, 7.084, 2.004], [4.007, 5.667, 2.004], [0.0, 5.667, 2.004], [0.0, 0.0, 2.004], [-4.007, 5.667, 2.004], [4.007, 4.25, 4.007], [0.0, 4.25, 4.007], [0.0, 9.918, 4.007], [-4.007, 4.25, 4.007], [-2.004, 2.834, 4.007], [2.004, 8.501, 4.007], [2.004, 2.834, 4.007], [-2.004, 8.501, 4.007], [-2.004, 1.417, 6.011], [2.004, 7.084, 6.011], [2.004, 1.417, 6.011], [-2.004, 7.084, 6.011], [0.0, 5.667, 6.011], [-4.007, 5.667, 6.011], [4.007, 5.667, 6.011], [0.0, 0.0, 6.011], [-3.998, 4.181, 7.895], [4.005, 4.244, 8.016], [-0.016, 4.217, 8.031], [0.007, 9.931, 8.041], [1.983, 8.505, 7.989], [-1.997, 8.519, 8.01], [2.001, 2.799, 8.074], [-1.984, 2.74, 8.099], [-4.133, 5.771, 9.705], [4.089, 5.763, 9.915], [-7.947, 5.814, 9.925], [-0.003, 5.602, 10.011], [-2.042, 7.024, 10.0], [1.953, 7.066, 10.007], [-5.978, 7.215, 10.191], [6.081, 7.12, 10.196], [-4.032, 3.926, 11.318], [3.969, 4.559, 12.067], [-2.828, 7.98, 12.112], [0.351, 10.089, 12.113], [0.442, 4.23, 12.216], [2.113, 8.257, 12.291], [-0.514, 7.93, 13.208], [-2.09, 1.722, 13.381], [2.347, 2.594, 13.413], [1.157, 6.154, 13.439], [-4.272, 6.187, 13.461], [6.15, 4.836, 13.516], [-3.632, 3.703, 13.653], [3.636, 6.43, 14.325], [-6.506, 5.044, 14.417], [-0.59, 3.667, 14.48], [-0.072, 1.254, 14.646], [-2.619, 7.855, 14.713], [2.198, 8.413, 14.855], [-2.29, 5.442, 14.949], [3.863, 4.042, 15.03], [-0.845, 9.715, 15.668], [-4.978, 6.969, 15.724], [1.067, 5.543, 15.739], [-2.897, 2.628, 15.808], [1.473, 3.179, 15.939], [5.57, 5.922, 15.967], [-4.437, 4.582, 16.016], [-0.667, 7.37, 16.168], [-7.149, 6.003, 16.868], [-1.156, 4.596, 16.969], [-3.178, 8.857, 17.052], [2.866, 7.392, 16.952], [-0.853, 2.136, 17.263], [-2.935, 6.391, 17.337], [3.077, 4.976, 17.316], [1.143, 9.222, 17.241], [-3.59, 3.604, 18.237], [2.411, 2.215, 18.19], [0.443, 6.46, 18.177], [6.458, 5.046, 18.185], [-5.333, 5.42, 18.555], [0.681, 4.008, 18.578], [-1.302, 8.256, 18.601], [4.718, 6.828, 18.562], [0.016, 1.226, 19.468], [-2.042, 5.457, 19.526], [3.986, 4.055, 19.502], [2.004, 8.307, 19.468], [0.418, 10.171, 19.712], [-1.581, 3.079, 19.742], [-3.614, 7.343, 19.766], [2.403, 5.914, 19.74], [5.73, 5.963, 20.633], [-4.308, 4.541, 20.668], [1.729, 3.144, 20.678], [-0.296, 7.371, 20.648], [3.976, 7.744, 21.044], [-6.028, 6.355, 21.037], [-0.025, 4.927, 21.016], [-2.024, 9.181, 21.0], [1.291, 9.234, 21.899], [-0.68, 2.166, 21.949], [-2.762, 6.404, 21.976], [3.313, 5.011, 21.943], [-0.428, 11.053, 22.24], [-2.477, 3.943, 22.29], [-4.47, 8.229, 22.356], [1.552, 6.79, 22.245]]}, "structure_relaxed_in_r2scan": {"lattice_angstrom": [[8.015, 5.667, 0.0], [-8.015, 5.667, 0.0], [7.754, 0.076, 39.537]], "species": ["Si", "Si", "Si", "Si", "Si", "Si", "Si", "Si", "Si", "Si", "Si", "Si", "Ti", "Ti", "Ti", "Ti", "Si", "Ti", "Ti", "Ti", "Si", "Si", "Se", "Ti", "Ti", "Se", "Se", "Zn", "Se", "Zn", "Se", "Se", "Se", "Zn", "Se", "Zn", "Se", "Zn", "Zn", "Zn", "Zn", "Zn", "Se", "Zn", "Se", "Se", "Se", "Se", "Se", "Se", "Se", "Zn", "Zn", "Zn", "Zn", "Se", "Se", "Se", "Se", "Zn", "Zn", "Zn", "Zn", "Se", "Se", "Se", "Se", "Zn", "Zn", "Zn", "Zn", "Se", "Se", "Se", "Se", "Zn", "Zn", "Zn", "Zn", "Se", "Se", "Se", "Se", "Zn", "Zn", "Zn", "Zn", "Se", "Se", "Se", "Se", "Zn", "Zn", "Zn", "Zn", "Se", "Se", "Se", "Se", "Zn", "Zn", "Zn", "Zn", "Se", "Se", "Se", "Se", "Zn", "Zn", "Zn", "Zn", "Zn", "Zn", "Zn", "Zn", "Se", "Se", "Se", "Se", "Se", "Se", "Zn", "Se", "Se", "Ti", "Zn", "Si", "Ti", "Si", "Si", "Ti", "Ti", "Ti", "Ti", "Ti", "Si", "Ti", "Si", "Si", "Si", "Si", "Si", "Si", "Si", "Si", "Si", "Si", "Si", "Si", "Si", "Si", "Si", "Ti", "Ti", "Ti", "Ti", "Ti", "Ti", "Ti", "Ti", "Si", "Si", "Si", "Si", "Si", "Si", "Si", "Si", "Si", "Si", "Si", "Si", "Si", "Si", "Si", "Si", "Ti", "Ti", "Ti", "Ti", "Ti", "Ti", "Ti", "Ti", "Si", "Si", "Si", "Si"], "cartesian_positions_angstrom": [[-2.654, 6.715, -16.439], [-0.836, 2.564, -16.334], [1.193, 9.605, -16.285], [3.188, 5.353, -16.266], [3.635, 3.009, -16.128], [7.537, 5.826, -16.039], [-2.517, 4.297, -16.045], [1.648, 7.213, -16.02], [0.864, 4.411, -15.328], [-1.035, 8.79, -15.21], [4.927, 7.256, -15.099], [-5.29, 5.808, -15.086], [1.154, 2.031, -14.871], [5.137, 4.752, -14.746], [-0.683, 6.29, -14.712], [3.223, 9.105, -14.635], [-3.033, 5.989, -14.021], [0.47, 10.596, -13.918], [-1.545, 3.639, -13.869], [2.396, 6.03, -13.821], [-4.426, 7.982, -13.858], [0.886, 8.097, -13.783], [-0.332, 1.523, -12.914], [-1.828, 8.328, -12.829], [5.14, 7.194, -12.605], [4.272, 4.831, -12.263], [0.35, 4.902, -12.273], [1.755, 2.803, -12.194], [-3.634, 3.981, -12.078], [2.44, 8.076, -11.926], [0.09, 9.566, -11.601], [-2.071, 7.185, -10.25], [-5.98, 7.099, -10.097], [-0.061, 5.787, -10.058], [6.011, 7.085, -9.986], [-3.946, 5.687, -10.047], [2.065, 7.031, -9.782], [-0.001, 11.375, -9.9], [4.081, 5.698, -9.74], [-1.986, 8.411, -8.098], [1.957, 2.802, -8.047], [-2.004, 2.863, -8.002], [-0.014, 4.285, -8.077], [2.026, 8.577, -7.93], [-3.992, 4.296, -8.038], [-0.015, 9.893, -7.956], [4.014, 4.136, -7.949], [2.004, 7.084, -6.011], [-2.004, 7.084, -6.011], [-2.004, 1.417, -6.011], [2.004, 1.417, -6.011], [-4.007, 5.667, -6.011], [0.0, 0.0, -6.011], [0.0, 5.667, -6.011], [4.007, 5.667, -6.011], [-4.007, 4.25, -4.007], [0.0, 9.918, -4.007], [0.0, 4.25, -4.007], [4.007, 4.25, -4.007], [-2.004, 8.501, -4.007], [2.004, 2.834, -4.007], [2.004, 8.501, -4.007], [-2.004, 2.834, -4.007], [-2.004, 7.084, -2.004], [2.004, 1.417, -2.004], [2.004, 7.084, -2.004], [-2.004, 1.417, -2.004], [0.0, 0.0, -2.004], [4.007, 5.667, -2.004], [-4.007, 5.667, -2.004], [0.0, 5.667, -2.004], [0.0, 9.918, 0.0], [4.007, 4.25, 0.0], [-4.007, 4.25, 0.0], [0.0, 4.25, 0.0], [2.004, 2.834, 0.0], [-2.004, 2.834, 0.0], [-2.004, 8.501, 0.0], [2.004, 8.501, 0.0], [2.004, 1.417, 2.004], [-2.004, 1.417, 2.004], [-2.004, 7.084, 2.004], [2.004, 7.084, 2.004], [4.007, 5.667, 2.004], [0.0, 5.667, 2.004], [0.0, 0.0, 2.004], [-4.007, 5.667, 2.004], [4.007, 4.25, 4.007], [0.0, 4.25, 4.007], [0.0, 9.918, 4.007], [-4.007, 4.25, 4.007], [-2.004, 2.834, 4.007], [2.004, 8.501, 4.007], [2.004, 2.834, 4.007], [-2.004, 8.501, 4.007], [-2.004, 1.417, 6.011], [2.004, 7.084, 6.011], [2.004, 1.417, 6.011], [-2.004, 7.084, 6.011], [0.0, 5.667, 6.011], [-4.007, 5.667, 6.011], [4.007, 5.667, 6.011], [0.0, 0.0, 6.011], [-4.008, 4.178, 7.881], [4.004, 4.245, 8.005], [-0.016, 4.216, 8.013], [0.014, 9.92, 8.022], [1.984, 8.484, 8.023], [-1.998, 8.524, 8.018], [2.002, 2.802, 8.081], [-1.99, 2.744, 8.099], [-4.152, 5.769, 9.71], [4.092, 5.765, 9.921], [-7.938, 5.823, 9.897], [0.012, 5.599, 10.006], [-2.039, 7.017, 9.978], [1.96, 7.056, 10.022], [-5.984, 7.231, 10.179], [6.083, 7.115, 10.139], [-3.972, 3.925, 11.303], [3.99, 4.535, 12.081], [-2.792, 7.99, 12.075], [0.352, 10.117, 12.098], [0.421, 4.216, 12.24], [2.128, 8.296, 12.348], [-0.496, 7.958, 13.186], [-2.101, 1.728, 13.457], [2.322, 2.584, 13.457], [1.155, 6.18, 13.423], [-4.278, 6.194, 13.462], [6.158, 4.855, 13.511], [-3.637, 3.718, 13.648], [3.617, 6.428, 14.323], [-6.479, 5.052, 14.421], [-0.612, 3.657, 14.498], [-0.079, 1.248, 14.691], [-2.645, 7.881, 14.672], [2.166, 8.401, 14.856], [-2.321, 5.452, 14.987], [3.776, 4.031, 15.086], [-0.822, 9.713, 15.632], [-4.963, 6.981, 15.731], [1.058, 5.551, 15.733], [-2.941, 2.62, 15.807], [1.461, 3.185, 15.958], [5.524, 5.894, 15.956], [-4.501, 4.588, 16.06], [-0.691, 7.361, 16.159], [-7.206, 5.994, 16.897], [-1.18, 4.61, 16.988], [-3.206, 8.856, 17.067], [2.828, 7.404, 16.964], [-0.895, 2.138, 17.254], [-2.964, 6.393, 17.344], [3.034, 4.972, 17.348], [1.102, 9.219, 17.237], [-3.591, 3.603, 18.244], [2.412, 2.212, 18.206], [0.445, 6.456, 18.189], [6.462, 5.041, 18.182], [-5.327, 5.424, 18.571], [0.692, 4.005, 18.597], [-1.289, 8.253, 18.603], [4.732, 6.828, 18.562], [0.037, 1.25, 19.461], [-2.016, 5.473, 19.518], [4.008, 4.076, 19.51], [2.0, 8.319, 19.473], [0.411, 10.171, 19.73], [-1.59, 3.075, 19.771], [-3.625, 7.342, 19.783], [2.404, 5.918, 19.774], [5.714, 5.97, 20.638], [-4.304, 4.564, 20.667], [1.729, 3.16, 20.689], [-0.302, 7.38, 20.666], [3.996, 7.771, 21.045], [-6.019, 6.372, 21.045], [-0.015, 4.94, 21.049], [-2.02, 9.191, 21.014], [1.322, 9.245, 21.907], [-0.649, 2.173, 21.977], [-2.703, 6.428, 21.969], [3.353, 5.026, 21.967], [-0.396, 11.062, 22.226], [-2.43, 3.964, 22.309], [-4.427, 8.23, 22.366], [1.602, 6.797, 22.279]]}}], "notes_on_the_results": {"notes": ["in cells 1, 2, 3 and 4 the two interfaces together are rich in the semiconductor's anions, as the search could choose among a face's endings and add atoms; a real contact with fewer to draw on could have another barrier", "the search could add or remove atoms at the chemical potentials given, as if from a reservoir, and the interface energy includes what that gained; had the two crystals been their only source, with pure elements left over, the same cells would give 1.88 J/m², or less if those elements reacted in turn", "the calculated gap is 0.2 to 0.4 eV narrower than the measured one"]}, "run_times": ["structure search with the learned potential PET-MAD, 7 runs (94 to 233 atoms): 533 to 957 s each on 16 vCPUs (AMD EPYC, Intel Xeon).", "r²SCAN relaxation in our DFT code, 4 runs (94 to 188 atoms): 119 to 353 s each on 16 vCPUs (AMD EPYC, Intel Xeon).", "r²SCAN single point in our DFT code (94 atoms): 412 s on 16 vCPUs (AMD EPYC).", "r²SCAN single point in our DFT code, 2 runs (185 to 188 atoms): 254 to 400 s each on 60 vCPUs (Intel Xeon).", "r²SCAN single point in our DFT code (138 atoms): 202 s on 16 vCPUs (AMD EPYC)."]}